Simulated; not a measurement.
{"subject": "a clean grain boundary", "material": "Zr (hcp)", "boundary": "(32-51) twin boundary", "method": "Plane-wave PAW DFT in our DFT code, at 0 K, without vibrations or spin–orbit coupling. The cell is a periodic bicrystal of 80 atoms, with two equivalent boundaries about 13 Å apart. r²SCAN relaxed its atoms (to 0.01 eV/Å, from a shaken start in place of the program's test for saddles) and its third vector, with the other two held at r²SCAN's bulk lattice. The boundary's energy is the bicrystal's excess over the perfect crystal, on the same k-points in the plane. The work of separation is the energy to part one boundary into two faces in the same repeat, so it has no plastic work and no larger reconstruction. The faces are as the cut leaves them, and may keep part of the boundary. r²SCAN relaxed the faces on a coarser mesh, and their energy is on the bicrystal's. The values in PBEsol and RPBE are single points on r²SCAN's structures, scaled evenly to each method's own bulk volume. The bicrystal's mesh has 48 k-points, a Gaussian smearing of 0.15 eV is extrapolated to none, and the smooth cutoff's middle is 450 eV in r²SCAN, 450 eV in PBEsol and 450 eV in RPBE. The search for lower electronic states was on for these energies.", "search": "Potentials only proposed the structures. 802 trials, many with annealing, varied the grains' slide and the boundary's number of atoms, in repeats of up to 2 coincidence cells. Most ran on the learned potential NEP89, and the learned potential PET-MAD ranked the best. The first two searches, which were independent, ended on the same energy. r²SCAN relaxed 6 candidates, and this is the lowest that ended soundly, or the simplest within 0.003 J/m² plus 0.7% of it. The cut is the weakest that the potential found among 80 flat and wavy ones, with the two weakest compared in r²SCAN.", "lab_check": "This sort missed its lab check, of clean boundaries in metals. The median of three of our higher-energy boundaries stood for a polycrystal. The energies were measured hot, and ours are at 0 K. Works of separation are unchecked.", "our_tests": "These are of samples from all our crystals. Of 62 boundaries searched again, about three times as long and from other seeds, 4 fell by 3 to 5% in energy and no other by over 1%. In 30, grains 1.7 times as thick changed the energy by 1.3% on average (at most 6.5%), and the excess volume by 0.03 Å (10% of its mean). Relaxing 13 again, with no symmetry and the program's own tolerances and test for saddles, left 12 within 0.5%, while one grain of the other transformed. On six, VASP's r²SCAN was within 3% of our DFT code's in the work of separation, and in the energy within 4%, or 0.003 J/m² for a twin of 0.02.", "doubts": ["In our r²SCAN single points the ω phase lies about 15 meV an atom below hcp, so an ω-like core would be favoured.", "Some of these results are doubtful; see the notes after them."], "geometry": {"relation": "The upper grain is the lower one turned by 180° about the boundary's normal.", "disorientation_deg": 19, "lower_grain's_directions": {"x": "[1-10-1]"}, "r²SCAN_lattice_constants_A": [3.245, 3.245, 5.154], "in_series": ["twins by 180° about the boundary's normal"]}, "boundary_energy_J_m2": {"r²SCAN": 0.635, "PBEsol": 0.583, "RPBE": 0.595}, "work_of_separation_J_m2": {"r²SCAN": 2.94, "PBEsol": 3.16, "RPBE": 2.54}, "agreement": "The methods agree on the sign of the boundary's energy, and span 8% of r²SCAN's value. The methods agree on the sign of the work of separation, and span 21% of r²SCAN's value.", "r²SCAN_plain_faces": {"about": "r²SCAN relaxed the perfect crystal's slab, 14 Å thick or more and in its smallest repeat, at the flat cut on this plane that the potential found weakest. Where the grains' planes differ, it's the mean of their two slabs. The work to those faces is the work of that cleaving less the boundary's energy.", "work_of_cleaving_the_perfect_crystal_J_m2": 3.57, "work_of_separation_to_those_faces_J_m2": 2.94}, "r²SCAN_form": {"about": "A bond joins atoms within 3.9 Å. An atom is disturbed if its nearest shells, of twelve or more atoms, lie, as a root mean square, over a tenth of the shortest bond from their places in either grain. A hole's radius is the distance from its middle to the nearest nucleus. Counts are for one boundary.", "excess_volume_A3_per_A2": 0.07, "repeat_in_coincidence_cells": 1, "repeat's_area_A2": 73.5, "the_boundary's_plane_is": "a mirror", "disturbed_atoms_per_nm2": 24.5, "net_bonds_missing_per_nm2": 0.0, "bonds_cut_in_separation_per_nm2": 42.2, "shortest_distances_A": {"bicrystal": {"Zr–Zr": 2.8}, "bulk": {"Zr–Zr": 3.19}}, "roomiest_hole's_radius_A": {"bicrystal": 2.29, "bulk": 2.27}}, "r²SCAN_sites": {"about": "The 12 most disturbed of the boundary's unlike sites, and then the bulk's.", "columns": ["element", "height_over_the_boundary_A", "in_each_repeat", "bonds", "shortest_bond_A", "mean_bond_A", "voronoi_volume_A3"], "rows": [["Zr", 0.0, 1, 11, 2.84, 3.16, 21.3], ["Zr", 0.0, 1, 10, 2.8, 3.03, 20.6], ["Zr", 0.0, 1, 15, 3.0, 3.49, 26.8], ["Zr", 0.0, 1, 12, 2.92, 3.35, 25.6], ["Zr", 0.0, 1, 12, 3.02, 3.23, 23.4], ["Zr", 0.0, 1, 12, 3.16, 3.24, 24.1], ["Zr", 2.79, 2, 11, 2.84, 3.18, 23.0], ["Zr", 1.55, 2, 12, 2.97, 3.19, 22.7], ["Zr", 2.61, 2, 13, 2.8, 3.32, 24.2], ["Zr", 1.6, 2, 12, 3.0, 3.17, 22.4], ["Zr", 1.72, 2, 12, 3.17, 3.27, 24.7], ["Zr", 1.8, 2, 12, 3.08, 3.3, 25.3], ["Zr", "bulk", null, 12, 3.19, 3.22, 23.5]]}, "r²SCAN_other_forms": [{"repeat_in_coincidence_cells": 2, "boundary_energy_J_m2": 0.671, "excess_volume_A3_per_A2": 0.01}, {"repeat_in_coincidence_cells": 2, "boundary_energy_J_m2": 0.674, "excess_volume_A3_per_A2": 0.04}], "r²SCAN_structure": {"about": "The relaxed bicrystal, in Cartesian Å. One boundary lies at z = 12.86, and the other at about 0.", "cell": [[7.626, 0.0, 0.0], [-2.731, 9.634, 0.0], [0.0, 0.0, 25.722]], "atoms": ["Zr 4.77 3.07 0.00", "Zr 1.89 2.16 0.00", "Zr -1.16 8.78 0.00", "Zr 3.31 8.46 0.00", "Zr 2.88 5.30 0.00", "Zr -0.28 4.60 0.00", "Zr 7.06 1.53 1.55", "Zr 4.01 0.64 1.60", "Zr 0.91 7.11 1.72", "Zr 5.33 6.56 1.80", "Zr 1.90 3.19 2.61", "Zr 5.04 3.53 2.79", "Zr -1.18 9.43 3.13", "Zr 3.37 8.75 3.25", "Zr 2.94 5.72 3.80", "Zr -0.17 5.03 3.86", "Zr -0.50 1.93 4.57", "Zr 3.96 1.29 4.68", "Zr 0.90 7.82 4.98", "Zr 5.39 7.15 5.09", "Zr 1.94 3.44 5.84", "Zr 5.05 4.05 5.85", "Zr 1.56 0.31 6.38", "Zr 3.34 9.33 6.48", "Zr -0.15 5.59 7.01", "Zr 2.96 6.19 7.02", "Zr -0.50 2.48 7.77", "Zr 4.00 1.81 7.88", "Zr 0.94 8.34 8.18", "Zr 5.40 7.71 8.29", "Zr 5.07 4.60 9.00", "Zr 1.96 3.91 9.06", "Zr 1.53 0.88 9.61", "Zr 6.07 0.20 9.73", "Zr -0.15 6.10 10.08", "Zr 2.99 6.44 10.25", "Zr -0.44 3.07 11.06", "Zr 3.99 2.53 11.15", "Zr 0.88 8.99 11.26", "Zr -2.17 8.11 11.31", "Zr 0.13 6.57 12.86", "Zr 3.01 7.48 12.86", "Zr 6.06 0.85 12.86", "Zr 1.59 1.17 12.86", "Zr 2.02 4.34 12.86", "Zr 5.17 5.03 12.86", "Zr -2.17 8.11 14.41", "Zr 0.88 8.99 14.47", "Zr 3.99 2.53 14.58", "Zr -0.44 3.07 14.67", "Zr 2.99 6.44 15.47", "Zr -0.15 6.10 15.65", "Zr 6.07 0.20 15.99", "Zr 1.53 0.88 16.11", "Zr 1.96 3.91 16.66", "Zr 5.07 4.60 16.73", "Zr 5.40 7.71 17.43", "Zr 0.94 8.34 17.54", "Zr 4.00 1.81 17.84", "Zr -0.50 2.48 17.95", "Zr 2.96 6.19 18.71", "Zr -0.15 5.59 18.71", "Zr 3.34 9.33 19.24", "Zr 1.56 0.31 19.34", "Zr 5.05 4.05 19.87", "Zr 1.94 3.44 19.88", "Zr 5.39 7.15 20.63", "Zr 0.90 7.82 20.74", "Zr 3.96 1.29 21.04", "Zr -0.50 1.93 21.15", "Zr -0.17 5.03 21.86", "Zr 2.94 5.72 21.92", "Zr 3.37 8.75 22.47", "Zr -1.18 9.43 22.59", "Zr 5.04 3.53 22.94", "Zr 1.90 3.19 23.12", "Zr 5.33 6.56 23.92", "Zr 0.91 7.11 24.01", "Zr 4.01 0.64 24.12", "Zr 7.06 1.53 24.17"]}, "notes_on_the_results": {"doubts": ["The grains are distorted even in their middles (an atom's neighbours lie up to 0.13 Å from their places), so the two boundaries interact. ", "Its other forms may differ from it only in their grains' thickness.", "In r²SCAN and RPBE the cleaved cell is spin-polarised."]}, "run_times": ["search for the boundary's low forms, on the learned potential NEP89 (in LAMMPS) and the learned potential PET-MAD, 2 runs: 305 to 378 s each on 16 vCPUs (AMD EPYC).", "r²SCAN relaxation of the bulk, in our DFT code (2 atoms): 30 s on 16 vCPUs (AMD EPYC).", "r²SCAN relaxation of one form of the boundary, with single points of it and of the perfect crystal, in our DFT code, 6 runs (80 to 162 atoms): 24 to 44 s each on one H100.", "r²SCAN single points of the bicrystal and the perfect crystal, in our DFT code (80 atoms): 1,349 s on 16 vCPUs (Intel Xeon).", "search for the weakest cut, on the learned potential PET-MAD (80 atoms): 69 s on 16 vCPUs (AMD EPYC).", "r²SCAN relaxation and single point of the cleaved cell, in our DFT code, 2 runs (80 atoms): 4,372 to 29,257 s each on 16 vCPUs (AMD EPYC, Intel Xeon).", "PBEsol relaxation of the bulk, in our DFT code (2 atoms): 18 s on 16 vCPUs (AMD EPYC).", "PBEsol single points of the bicrystal and the perfect crystal, in our DFT code (80 atoms): 20 s on one H100.", "PBEsol single point of the cleaved cell, in our DFT code (80 atoms): 22 s on one H100.", "RPBE relaxation of the bulk, in our DFT code (2 atoms): 19 s on 16 vCPUs (AMD EPYC).", "RPBE single points of the bicrystal and the perfect crystal, in our DFT code (80 atoms): 21 s on one H100.", "RPBE single point of the cleaved cell, in our DFT code (80 atoms): 43 s on one H100.", "r²SCAN single points of the bicrystal and the perfect crystal, in our DFT code, 2 runs (162 atoms): 59 to 116 s each on one H100.", "search for the perfect crystal's weakest flat cut, on the learned potential PET-MAD (44 atoms): 29 s on 8 vCPUs (AMD EPYC).", "r²SCAN relaxation and single point of the cleaved cell, in our DFT code (44 atoms): 87 s on one H100."]}